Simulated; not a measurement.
{"material": "amorphous SiO₂/largely crystalline HfO₂ with an oxide layer of 75% Tb and 25% Ca", "family": "dipole layers between amorphous silica and largely crystalline hafnia", "design": {"dopant": "Tb", "codopant": "Ca", "share": 25}, "added_cations_1e14_per_cm2": {"Ca": 1.81, "Tb": 5.44}, "method": "Learned potentials made this structure. NEP89 quenched the two films, and PET-MAD relaxed them, and then, with every mass set to 25 u, melted the middle of the stack at 5000 K, held it at 3200 K for 4.5 ps, cooled it to 1400 K in 9 ps and then to 100 K, and relaxed it. r²SCAN in our DFT code at 500 eV (PAW, Γ point, dipole correction) then relaxed it for up to 12 steps, towards 0.12 eV/Å. Atoms tagged 0 stayed where the potentials put them, and those tagged 2 moved as one body. The undoped stacks' and crystalline oxides' values were calculated beforehand in our DFT code, with the same PAW files. A threshold shift is the vacuum step of a blank, which is the same stack with a layer of HfO₂, less this stack's. The learned potential is poor for open 4f shells, so it melted Y in place of Tb, and only the DFT relaxation tells the two apart. There Tb is trivalent, with its 4f electrons held in the core, so their levels are left out of the gap.", "check_against_measurements": "This method missed its check: for six elements, differences between mean shifts were 0.32 V off, where 0.25 was allowed and predicting no change gives 0.44. That supports a large change's direction, and not its size. The other quantities are unchecked. No measured shift was compared for Ca. No measured shift was compared for Tb.", "limits": "There is no silicon channel, gate metal or fixed charge, and the layer was put at the interface by hand. The potentials have no explicit long-range electrostatics. PET-MAD's energies favour large dipoles more than r²SCAN's do, so it probably exaggerates differences between layers. The slab's free faces can set its gap. The melt's height is fixed by an assumed volume for each oxide, which the added thickness mostly repeats.", "note": "This is one small glass. Its step scatters from glass to glass by 0.6 to 1.2 V, depending on the layer, so only the mean of many is a prediction. A state's shares are as our DFT code divides it among the atoms, and another division would give other shares.", "caution": "Some of these results are doubtful; see the notes after them.", "zero_of_the_shifts": "The blank only adds HfO₂ to HfO₂, which should shift nothing, yet its vacuum step lies 0.26 ± 0.05 V from that of the stack with no layer, for an unknown cause. So the zero of these shifts is unsure by about that much, and those from the blank were mostly more negative than the measured ones.", "threshold_shift_of_all_cells_V": {"mean": -0.544, "standard_error": 0.074, "cells": 127, "mean_from_the_stack_with_no_layer": -0.282}, "r2SCAN": {"vacuum_step_hafnia_less_silica_eV": -0.678, "slab_gap_eV": 4.133, "highest_filled_state_shares": {"O": 0.95, "Si": 0.0, "Hf": 0.04, "Tb": 0.01, "Ca": 0.0}, "lowest_empty_state_shares": {"O": 0.61, "Si": 0.08, "Hf": 0.04, "Tb": 0.19, "Ca": 0.08}, "threshold_shift_V": -0.424, "largest_force_left_eV_per_angstrom": 0.227, "dopants": {"Ca": {"effective_coordination_number": 4.28, "oxygen_bond_angstrom": 2.311, "share_of_its_oxygens_on_Si": 0.5, "share_of_its_oxygens_on_Hf": 0.62}, "Tb": {"effective_coordination_number": 5.75, "oxygen_bond_angstrom": 2.284, "share_of_its_oxygens_on_Si": 0.41, "share_of_its_oxygens_on_Hf": 0.66}}, "Si_O_Si_bridges": 43, "oxygens_on_one_Si": 10, "O_O_bonds": 0}, "structure_from_the_learned_potentials": {"cell_angstrom": [10.5, 10.5, 29.0], "elements": "O Si O Si O O Si Si O Si O Si O O O O Si O O O O Si Si O O O Si O O O O O Si O O O O Si O O O O Si O O Si Si Si O O O Si O O Si O O O O O O Si Si O O O O O Si Si Si Si O O O O O Hf O Hf O Hf O O O O Hf O O O Hf O O O Hf Hf O O O O O Hf O O O Hf O O O O O Hf Hf Hf Hf Hf Hf O O Hf O O O O Hf Hf O Hf O O Hf O Hf O O O O Hf Hf Hf O O O O O O O Tb O Tb Ca Tb Tb O Ca O O Tb O Tb O O O", "tags": "1100011110000011101010000110011010101000100101000000110010011111111111001212111211112212122112111112212212221221121221222122121222221111221212111111111111111111111", "positions_angstrom": [[1.851, 10.421, 13.174], [6.393, 2.337, 11.136], [5.775, 4.204, 5.527], [0.482, 7.724, 6.17], [7.397, 4.171, 7.537], [2.97, 3.776, 9.97], [5.641, 9.989, 11.096], [5.766, 8.744, 14.109], [5.169, 3.397, 11.56], [7.151, 4.893, 6.09], [1.87, 5.605, 8.406], [2.647, 4.184, 8.416], [4.549, 8.046, 6.428], [10.038, 4.964, 7.402], [6.715, 2.508, 9.572], [7.586, 5.18, 10.108], [6.535, 6.411, 9.744], [0.224, 9.252, 5.626], [7.634, 7.621, 9.618], [6.677, 8.81, 7.541], [5.651, 0.99, 11.653], [1.114, 0.074, 6.079], [10.056, 5.0, 5.771], [2.691, 8.866, 8.332], [0.391, 0.531, 7.447], [3.012, 4.701, 12.482], [3.505, 3.44, 11.466], [0.072, 7.45, 7.746], [1.223, 1.496, 5.298], [10.15, 6.035, 9.88], [0.163, 1.56, 12.004], [8.544, 4.627, 5.266], [2.804, 9.218, 9.947], [0.797, 4.043, 5.29], [2.778, 2.09, 11.965], [3.434, 2.932, 5.582], [6.92, 9.979, 10.087], [5.918, 7.465, 7.059], [4.088, 4.281, 7.681], [10.306, 6.548, 5.288], [0.518, 4.84, 13.723], [8.363, 1.619, 7.632], [0.286, 5.98, 8.426], [9.727, 3.693, 10.721], [2.669, 10.062, 6.132], [9.667, 5.806, 13.746], [9.507, 0.617, 8.254], [7.537, 9.067, 8.887], [5.611, 6.534, 8.352], [2.092, 7.518, 6.118], [8.942, 9.605, 8.359], [4.738, 3.371, 6.484], [7.924, 2.232, 11.777], [9.607, 1.222, 9.759], [7.131, 2.637, 8.022], [1.788, 3.089, 7.544], [9.095, 5.812, 12.228], [5.706, 2.26, 7.255], [6.842, 6.506, 6.122], [10.055, 7.252, 14.389], [4.383, 9.634, 10.179], [9.452, 2.141, 11.079], [2.113, 5.086, 13.904], [5.492, 6.471, 10.938], [2.783, 4.417, 15.203], [2.551, 7.967, 10.916], [5.562, 9.032, 12.462], [1.916, 0.02, 10.468], [1.669, 0.842, 11.893], [9.087, 5.182, 10.742], [1.808, 2.898, 5.906], [3.081, 8.616, 6.766], [0.166, 0.256, 18.17], [2.038, 8.98, 23.73], [0.644, 2.755, 17.966], [5.538, 8.977, 23.726], [7.375, 8.23, 17.844], [0.277, 6.828, 19.566], [9.024, 7.955, 19.843], [3.788, 2.58, 23.292], [3.687, 2.884, 17.954], [3.784, 1.491, 19.607], [7.303, 0.375, 17.912], [8.1, 5.815, 17.737], [3.791, 4.05, 21.901], [7.29, 4.048, 21.91], [5.382, 4.075, 18.253], [2.046, 6.536, 23.674], [2.034, 7.966, 19.674], [0.287, 4.052, 21.913], [7.287, 2.575, 23.296], [9.068, 9.778, 16.33], [5.538, 0.176, 20.039], [9.037, 6.536, 23.681], [3.722, 6.86, 19.55], [0.354, 1.578, 19.673], [3.711, 0.215, 18.002], [5.037, 7.317, 14.274], [2.068, 5.442, 20.102], [2.041, 3.728, 23.722], [7.292, 1.323, 21.71], [7.218, 0.203, 15.735], [3.796, 6.578, 21.716], [0.28, 1.326, 21.715], [9.052, 5.415, 20.069], [5.54, 5.167, 22.198], [0.285, 9.298, 21.916], [7.291, 6.576, 21.719], [5.682, 5.346, 19.817], [3.786, 9.298, 21.909], [9.036, 3.727, 23.73], [9.23, 4.139, 18.22], [2.063, 4.093, 18.541], [3.789, 7.829, 23.302], [1.965, 9.467, 18.09], [0.288, 7.831, 23.309], [9.038, 5.168, 22.206], [2.022, 0.149, 19.961], [5.539, 1.284, 23.662], [7.288, 7.828, 23.306], [3.787, 1.323, 21.71], [8.942, 0.199, 20.063], [7.29, 9.295, 21.911], [5.539, 6.534, 23.675], [9.032, 9.456, 18.418], [0.286, 2.58, 23.3], [5.483, 2.642, 19.783], [5.539, 10.412, 22.193], [0.29, 6.578, 21.724], [9.036, 8.979, 23.734], [2.036, 10.415, 22.198], [5.535, 3.726, 23.722], [7.396, 6.748, 19.481], [3.63, 5.438, 18.06], [7.303, 8.753, 14.636], [9.106, 2.683, 19.683], [2.036, 1.288, 23.666], [9.036, 10.415, 22.199], [7.272, 1.653, 19.568], [2.041, 5.168, 22.2], [5.67, 4.853, 16.373], [9.034, 1.285, 23.673], [7.237, 3.246, 18.064], [5.511, 7.811, 19.712], [0.18, 8.184, 17.924], [8.434, 1.433, 14.899], [3.632, 8.043, 17.633], [3.932, 6.992, 12.177], [0.442, 5.369, 18.127], [8.473, 7.314, 15.983], [1.268, 8.75, 14.419], [5.467, 9.367, 18.278], [7.378, 3.474, 15.568], [1.728, 10.254, 16.166], [3.805, 1.136, 15.872], [2.476, 6.687, 14.048], [9.317, 3.29, 16.426], [4.0, 6.174, 15.941], [5.964, 1.799, 15.884], [10.315, 1.258, 16.166], [8.431, 5.36, 14.712], [2.1, 2.725, 20.028], [5.203, 9.903, 15.12]]}, "structure_after_r2SCAN": {"cell_angstrom": [10.5, 10.5, 29.0], "elements": "O Si O Si O O Si Si O Si O Si O O O O Si O O O O Si Si O O O Si O O O O O Si O O O O Si O O O O Si O O Si Si Si O O O Si O O Si O O O O O O Si Si O O O O O Si Si Si Si O O O O O Hf O Hf O Hf O O O O Hf O O O Hf O O O Hf Hf O O O O O Hf O O O Hf O O O O O Hf Hf Hf Hf Hf Hf O O Hf O O O O Hf Hf O Hf O O Hf O Hf O O O O Hf Hf Hf O O O O O O O Tb O Tb Ca Tb Tb O Ca O O Tb O Tb O O O", "tags": "1100011110000011101010000110011010101000100101000000110010011111111111001212111211112212122112111112212212221221121221222122121222221111221212111111111111111111111", "positions_angstrom": [[1.439, 10.721, 13.258], [6.479, 2.337, 11.128], [5.775, 4.204, 5.527], [0.482, 7.724, 6.17], [7.397, 4.171, 7.537], [2.964, 3.718, 9.946], [5.615, 10.045, 11.038], [6.031, 8.457, 13.804], [5.233, 3.356, 11.456], [7.151, 4.893, 6.09], [1.87, 5.605, 8.406], [2.647, 4.184, 8.416], [4.549, 8.046, 6.428], [10.038, 4.964, 7.402], [6.758, 2.42, 9.559], [7.568, 5.15, 9.884], [6.551, 6.403, 9.697], [0.224, 9.252, 5.626], [7.623, 7.635, 9.64], [6.677, 8.81, 7.541], [5.845, 0.976, 11.749], [1.114, 0.074, 6.079], [10.056, 5.0, 5.771], [2.691, 8.866, 8.332], [0.391, 0.531, 7.447], [3.173, 4.59, 12.417], [3.59, 3.356, 11.398], [0.072, 7.45, 7.746], [1.223, 1.496, 5.298], [10.152, 6.084, 9.867], [0.274, 1.967, 11.805], [8.544, 4.627, 5.266], [2.772, 9.329, 9.936], [0.797, 4.043, 5.29], [2.923, 1.988, 11.935], [3.434, 2.932, 5.582], [6.862, 10.004, 10.01], [5.918, 7.465, 7.059], [4.088, 4.281, 7.681], [10.306, 6.548, 5.288], [0.725, 4.544, 13.404], [8.363, 1.619, 7.632], [0.286, 5.98, 8.426], [9.642, 3.598, 10.079], [2.669, 10.062, 6.132], [9.88, 5.482, 13.388], [9.507, 0.617, 8.254], [7.537, 9.067, 8.887], [5.611, 6.534, 8.352], [2.092, 7.518, 6.118], [8.942, 9.605, 8.359], [4.738, 3.371, 6.484], [8.019, 2.422, 11.746], [9.559, 1.045, 9.812], [7.131, 2.637, 8.022], [1.788, 3.089, 7.544], [9.09, 5.34, 12.009], [5.706, 2.26, 7.255], [6.842, 6.506, 6.122], [10.298, 6.969, 13.823], [4.296, 9.914, 10.141], [9.468, 2.219, 10.902], [2.24, 4.9, 13.811], [5.54, 6.354, 10.898], [2.869, 4.207, 15.112], [2.578, 8.104, 10.954], [5.508, 8.977, 12.291], [1.8, 0.06, 10.496], [1.592, 0.985, 11.857], [9.061, 5.061, 10.454], [1.808, 2.898, 5.906], [3.081, 8.616, 6.766], [0.661, -0.103, 17.511], [2.538, 8.622, 23.083], [1.204, 2.338, 17.244], [6.038, 8.62, 23.079], [7.851, 7.929, 17.292], [0.748, 6.446, 18.939], [9.526, 7.625, 19.226], [4.289, 2.223, 22.645], [4.224, 2.527, 17.298], [4.276, 1.18, 18.989], [7.851, 0.044, 17.255], [8.45, 5.453, 17.19], [4.291, 3.692, 21.254], [7.79, 3.691, 21.263], [5.892, 3.752, 17.675], [2.547, 6.18, 23.027], [2.477, 7.634, 19.106], [0.788, 3.695, 21.266], [7.787, 2.218, 22.649], [9.604, 9.363, 15.645], [6.065, -0.161, 19.383], [9.537, 6.178, 23.034], [4.164, 6.538, 18.989], [0.863, 1.24, 19.004], [4.156, -0.127, 17.452], [5.342, 7.015, 13.868], [2.504, 5.088, 19.441], [2.542, 3.371, 23.075], [7.792, 0.966, 21.063], [7.739, -0.143, 15.148], [4.296, 6.221, 21.068], [0.78, 0.969, 21.068], [9.56, 5.072, 19.437], [6.041, 4.81, 21.551], [0.786, 8.941, 21.269], [7.791, 6.219, 21.072], [6.239, 4.984, 19.263], [4.287, 8.941, 21.262], [9.536, 3.37, 23.083], [9.67, 3.812, 17.566], [2.538, 3.743, 17.808], [4.289, 7.472, 22.655], [2.431, 9.111, 17.516], [0.788, 7.474, 22.662], [9.538, 4.811, 21.558], [2.489, -0.18, 19.352], [6.039, 0.927, 23.015], [7.788, 7.471, 22.659], [4.287, 0.966, 21.063], [9.445, -0.139, 19.42], [7.79, 8.938, 21.264], [6.04, 6.177, 23.028], [9.554, 9.115, 17.799], [0.786, 2.223, 22.653], [5.989, 2.302, 19.166], [6.039, 10.054, 21.546], [0.79, 6.222, 21.077], [9.536, 8.622, 23.087], [2.536, 10.058, 21.552], [6.036, 3.369, 23.075], [7.854, 6.432, 18.913], [4.176, 5.071, 17.584], [7.637, 8.479, 14.005], [9.609, 2.34, 18.994], [2.536, 0.931, 23.019], [9.536, 10.058, 21.552], [7.771, 1.296, 18.926], [2.541, 4.811, 21.553], [6.043, 4.488, 15.766], [9.534, 0.928, 23.026], [7.702, 2.849, 17.374], [5.97, 7.462, 19.082], [0.655, 7.802, 17.285], [8.921, 1.094, 14.301], [4.077, 7.658, 17.09], [3.933, 6.874, 12.054], [0.888, 5.002, 17.468], [8.793, 7.028, 15.495], [1.31, 8.571, 14.056], [5.918, 9.025, 17.604], [7.799, 3.091, 14.985], [2.313, 9.805, 15.618], [4.252, 0.826, 15.423], [2.616, 6.493, 13.948], [9.817, 2.981, 15.78], [4.376, 5.918, 15.56], [6.404, 1.387, 15.158], [10.877, 0.961, 15.411], [8.72, 5.094, 14.424], [2.588, 2.411, 19.343], [5.612, 9.408, 15.059]]}, "notes_on_the_results": {"known_limit": "Where our DFT code holds a lanthanide's 4f shell in the core, it uses pslibrary's PAW files with an added f projector. That projector was set by agreement with VASP, so a repeat in VASP isn't wholly independent. "}, "run_times": ["melt and quench of 2 cells with the learned potential PET-MAD, 64 runs (163 atoms): 2,043 to 5,479 s each on 4 vCPUs (AMD EPYC, Intel Xeon).", "r²SCAN relaxation in our DFT code, 127 runs (163 atoms): 131 to 1,026 s each on 16 vCPUs (AMD EPYC, Intel Xeon).", "HSE06 single point in our DFT code, 4 runs (163 atoms): 568 to 912 s each on 16 vCPUs (AMD EPYC, Intel Xeon)."]}